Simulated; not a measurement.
{"formula": "C12H8Br2O4S2", "space_group": "C2/c", "property": "electric field gradients and quadrupole couplings", "method": {"name": "r²SCAN+rVV10", "program": "dft", "known_error": "In our tests on 74 crystals, 83 quadrupole couplings of various elements lay typically 10% from the measured ones, and within 25% four times in five, though small ones can be far off."}, "notes": ["The gradients are for atoms at rest. Vzz is the tensor's principal value of largest size. A coupling is the size of eQVzz/h, for the isotope's tabulated quadrupole moment Q (Stone, IAEA, INDC(NDS)-0833, 2021). A site's number counts its element's sites in the structure's order.", "Our tests had no ²H. Where water or a CH₃, NH₃ or NH₄ group turns, a measured coupling is an average, and can be far smaller.", "The remaining notes are on the crystal's structure and ground state.", "In a crystal of molecules, the gap in r²SCAN+rVV10 was typically 35 to 45% narrower than by G₀W₀ in our tests."], "caution": "Some of these results are doubtful; see the notes after them.", "structure": {"cell": {"a": 19.172, "b": 5.086, "c": 15.722, "beta": 120.4}, "sites": [["C", "8f", 0.0305, 0.0958, 0.0109], ["C", "8f", 0.0713, 0.1437, 0.9611], ["C", "8f", 0.1236, 0.0366, 0.8616], ["C", "8f", 0.1304, 0.3454, 0.0033], ["C", "8f", 0.135, 0.4467, 0.0866], ["C", "8f", 0.1484, 0.3204, 0.8685], ["H", "8f", 0.0976, 0.4401, 0.8146], ["H", "8f", 0.1023, 0.038, 0.2876], ["H", "8f", 0.1738, 0.0827, 0.4161], ["H", "8f", 0.199, 0.3388, 0.8557], ["O", "8f", 0.0564, 0.0118, 0.8785], ["O", "8f", 0.1763, 0.4255, 0.9656], ["S", "8f", 0.066, 0.3056, 0.1119], ["Br", "8f", 0.2024, 0.2816, 0.6646]], "relaxed_in": "r²SCAN+rVV10", "starting_structure": "a measured one from the Crystallography Open Database"}, "values": {"sites": {"C1": {"Vzz_1e21_V_per_m2": 1.86, "asymmetry": 0.32}, "C2": {"Vzz_1e21_V_per_m2": 2.48, "asymmetry": 0.62}, "C3": {"Vzz_1e21_V_per_m2": 4.63, "asymmetry": 0.24}, "C4": {"Vzz_1e21_V_per_m2": -2.15, "asymmetry": 0.98}, "C5": {"Vzz_1e21_V_per_m2": 3.34, "asymmetry": 0.56}, "C6": {"Vzz_1e21_V_per_m2": 4.45, "asymmetry": 0.17}, "H1": {"Vzz_1e21_V_per_m2": 2.63, "asymmetry": 0.07, "isotope": "2H", "quadrupole_coupling_size_MHz": 0.182, "highest_NQR_line_MHz": 0.14}, "H2": {"Vzz_1e21_V_per_m2": 2.69, "asymmetry": 0.07, "isotope": "2H", "quadrupole_coupling_size_MHz": 0.186, "highest_NQR_line_MHz": 0.143}, "H3": {"Vzz_1e21_V_per_m2": 2.6, "asymmetry": 0.07, "isotope": "2H", "quadrupole_coupling_size_MHz": 0.18, "highest_NQR_line_MHz": 0.138}, "H4": {"Vzz_1e21_V_per_m2": 2.71, "asymmetry": 0.07, "isotope": "2H", "quadrupole_coupling_size_MHz": 0.188, "highest_NQR_line_MHz": 0.144}, "O1": {"Vzz_1e21_V_per_m2": 16.8, "asymmetry": 0.95, "isotope": "17O", "quadrupole_coupling_size_MHz": 10.4, "highest_NQR_line_MHz": 2.78}, "O2": {"Vzz_1e21_V_per_m2": 17.3, "asymmetry": 0.91, "isotope": "17O", "quadrupole_coupling_size_MHz": 10.7, "highest_NQR_line_MHz": 2.87}, "S": {"Vzz_1e21_V_per_m2": 19.3, "asymmetry": 0.93, "isotope": "33S", "quadrupole_coupling_size_MHz": 32.4, "highest_NQR_line_MHz": 18.4}, "Br": {"Vzz_1e21_V_per_m2": 79.3, "asymmetry": 0.03, "Vzz_axis": "towards a neighbouring C", "isotope": "79Br", "quadrupole_coupling_size_MHz": 592, "highest_NQR_line_MHz": 296}}}, "ground_state": {"method": "r²SCAN+rVV10", "program": "dft", "energy_above_hull_meV_per_atom": 347, "magnetic_order": "none"}, "notes_on_the_results": {"notes": ["Among the atoms of Br, Vzz lies along 2 different directions.", "By Löwdin's projections, Br's p orbital along the axis of Vzz holds 1.17 electrons, and the two across it 1.93 each on average. These counts move charge from anions to cations, so they compare only between sites with like neighbours, and to about 0.03 electron. In our tests such counts followed large changes of a gradient, but not always those of about 10%.", "Where the asymmetry is near 1, Vzz's sign and axis say little."]}, "run_times": {"this_property": ["r²SCAN+rVV10 single point with electric field gradients (56 atoms, 81 k-points): 20 s on 16 vCPUs (AMD EPYC).", "r²SCAN+rVV10 single point (56 atoms, 81 k-points): 27 s on 16 vCPUs (AMD EPYC).", "Together these used 13 vCPU-minutes."]}}